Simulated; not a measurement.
{"formula": "Cu2IBr3", "space_group": "Pm", "property": "magnetic ground state among collinear orders", "method": {"name": "r²SCAN+rVV10", "program": "dft", "known_error": "On insulators without a U in our tests, it told rightly whether a magnet has a net moment or is an antiferromagnet in 124 of 135, missed measured ordered moments by 0.4 μB on average, and gave an order to 9 of 22 that really have none. Its competing phases and elements may have used any of our builds. Put on one zero, their energies agreed within 0.13 meV per atom in nine of ten, but about one magnetic run in fifty ended in another state."}, "notes": ["The moments are spins alone, and a site's is that within a sphere whose radius is about 0.4 of its atom's shortest bond.", "A label such as Cu1 counts that element's sites, in the structure's order.", "The values with spin–orbit coupling rest on a further run, with no atom moved and the spins started along c. All the others leave it out.", "r²SCAN binds monovalent Cu in halides too weakly against divalent Cu and the metal, by 0.3 to 0.5 eV for each Cu atom in our tests against measurement. So it makes the real CuCl, CuBr and CuI unstable, and halides with less Cu too stable.", "The ground state's band edges weren't searched for again with spin–orbit coupling, so its gap with that may be too wide. The ground state's two gaps alone don't show whether spin–orbit coupling has inverted the bands.", "Without a U, the gap in r²SCAN+rVV10 of a compound with moments on an open d shell can be several times too narrow."], "caution": "Some of these results are doubtful; see the notes after them.", "structure": {"cell": {"a": 7.239, "b": 3.538, "c": 7.198, "beta": 119.68}, "sites": [["Cu", "1a", 0, 0, 0], ["Cu", "1b", 0.4863, 0.5, 0.4909], ["I", "1a", 0.7422, 0, 0.4827], ["Br", "1a", 0.2649, 0, 0.5043], ["Br", "1b", 0.2306, 0.5, -0.0007], ["Br", "1b", 0.7705, 0.5, 0.0015]], "relaxed_in": "r²SCAN+rVV10", "starting_structure": "a calculated one from the Open Quantum Materials Database"}, "values": {"magnetic_order": "antiferromagnetic", "kind_of_order_is_decided_in_this_method": true, "net_moment_μB_per_formula_unit": 0.0, "site_moments_μB": {"Cu1": [0.47, -0.47], "Cu2": [0.35, -0.35], "I": [0.15, -0.15, 0.0], "Br1": [0.1, -0.1, 0.0], "Br2": [0.16, -0.16, 0.0], "Br3": [0.16, -0.16, 0.0]}, "with_spin_orbit": {"sizes_of_spin_moments_μB": {"Cu": {"from": 0.34, "to": 0.47}, "Br": {"from": 0.0, "to": 0.16}}}, "without_it_on_the_same_k_points": {"sizes_of_spin_moments_μB": {"Cu": {"from": 0.35, "to": 0.47}, "Br": {"from": 0.0, "to": 0.16}}}, "list_of_orders": [{"order": "the ground state's order (spins opposed in half of the Cu1–Cu1 pairs at 3.54 Å, 1/4 of the Cu1–Cu2 pairs at 3.94 Å, 1/4 at 4.11 Å and 3/4 at 6.47 Å)", "energy_meV_per_magnetic_atom": -29}, {"order": "spins opposed in half of the Cu1–Cu1 pairs at 3.54 Å, 1/4 of the Cu1–Cu2 pairs at 3.94 Å, 1/4 at 4.11 Å and half at 6.47 Å", "energy_meV_per_magnetic_atom": -23}, {"order": "spins opposed in all of the Cu1–Cu1 pairs at 3.54 Å, half of the Cu1–Cu2 pairs at 3.94 Å, half at 4.11 Å and half at 6.47 Å", "energy_meV_per_magnetic_atom": -10.8}, {"order": "parallel spins", "energy_meV_per_magnetic_atom": 0}]}, "ground_state": {"method": "r²SCAN+rVV10", "program": "dft", "energy_above_hull_meV_per_atom": 9}, "notes_on_the_results": {"notes": ["By their coarse meshes of k-points, the list's energies can be several meV off.", "Spins are opposed in half of the Cu1–Cu1 pairs at 3.54 Å and in half of the Cu2–Cu2 pairs at 3.54 Å.", "This is the lowest state found from 21 collinear starts. The list's distances and energies, per Cu, are from rougher runs with fewer k-points, on the structure relaxed from parallel spins. With the two compared states relaxed and with the full k-points, this state lies 34 meV per Cu below parallel spins. The list leaves out further states, from −9.5 up.", "In its magnetic order, a distortion shifts atoms by up to 0.03 Å, which is averaged out in the structure that is given. Before that averaging, half of Cu1 has 5 Br (3 at 2.43, 1 at 2.44 and 1 at 3.12 Å) and half has 5 Br (3 at 2.43, 1 at 2.44 and 1 at 3.19 Å); half of Cu2 has 4 Br (2 at 2.41 to 2.43 and 2 at 3.05 to 3.23 Å) and half has 4 Br (2 at 2.41 to 2.43 and 2 at 3.10 to 3.17 Å)."]}}